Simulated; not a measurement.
{"formula": "BaSm2CoO5", "space_group": "Immm", "property": "dielectric response", "method": {"name": "r²SCAN+U (U = 2.3 eV on Co) finite displacements for the vibrations and the Born charges, by forces and Berry phases, and HSE06 perturbation theory for the electronic permittivity, at 0 K, in its magnetic order and averaged over that order's domains", "program": "our DFT code", "known_error": "In our tests of this method on magnetic insulators in which HSE06 gave a value, most of them with a U, the electronic permittivity was typically 5% from the measured one (12 crystals, whose mean errors reached 10%), and the static one typically 7% (15, many measured at room temperature, whose mean errors reached 21%), but no tested crystal had 4f in the core."}, "notes": ["Perturbation theory here doesn't take r²SCAN with spin, so the electronic permittivity is HSE06's, on the same structure.", "The indices and the reflectance, at normal incidence, hold well below the gap and above the vibrations, and the polarisability is by Clausius and Mossotti's relation. A single permittivity is a mean over directions, and the single index and the reflectance follow from the mean electronic permittivity. The principal indices are listed lowest first, and the birefringence is their spread.", "Tensors have x along a and y in the plane of a and b, and a Born tensor is that of the atom at its site's listed position, with a row for each direction of the field. An element's sites are numbered in the structure's order.", "The listed frequencies are harmonic, at Γ and transverse, with each degenerate set given once, and a negative one is imaginary. Stability away from Γ wasn't calculated.", "The remaining notes are on the crystal's structure and ground state.", "Sm is calculated as trivalent, with its 4f electrons held in the core, so their moment and levels are left out. Its PAW file is pslibrary's, regenerated with an added f projector that was set by agreement with VASP.", "Sm's empty 4f level may really lie below the conduction band, and narrow the gap.", "In our tests on oxides, the gap in r²SCAN with a U missed measured ones by 0.5 eV on average, and was about as often too wide as too narrow.", "r²SCAN+U can choose the wrong magnetic order, or give one to a crystal that really has none."], "values": {"static_permittivity": null, "electronic_permittivity": 4.2, "ionic_permittivity": null, "refractive_index": 2.05, "principal_refractive_indices": [2.033, 2.056, 2.059], "birefringence": 0.025, "reflectance_below_the_gap": 0.118, "electronic_polarisability_Å3_per_formula_unit": 16.1, "static_permittivity_tensor": null, "electronic_permittivity_tensor": [[4.24, 0, 0], [0, 4.13, 0], [0, 0, 4.23]], "born_charges_e": [{"site": "Ba", "mean": 2.86, "tensor": [[2.74, 0, 0], [0, 3.2, 0], [0, 0, 2.65]]}, {"site": "Sm", "mean": 3.77, "tensor": [[3.72, 0, 0], [0, 3.68, 0], [0, 0, 3.91]]}, {"site": "Co", "mean": 2.01, "tensor": [[2.32, 0, 0], [0, 1.66, 0], [0, 0, 2.04]]}, {"site": "O1", "mean": -2.41, "tensor": [[-2.85, 0, 0], [0, -1.71, 0], [0, 0, -2.66]]}, {"site": "O2", "mean": -2.5, "tensor": [[-2.41, 0, 0], [0, -2.63, 0.43], [0, 0.44, -2.46]]}], "infrared_active_frequencies_cm-1": [-52, 28, 99, 106, 150, 176, 200, 252, 293, 312, 372, 407, 553, 741], "permittivity_that_each_adds": null, "other_optical_frequencies_cm-1": [123, 173, 175, 205, 247, 296, 326, 389, 417, 505], "highest_polar_longitudinal_frequency_cm-1": 781}, "structure": {"cell": {"a": 3.79, "b": 5.889, "c": 11.718}, "sites": [["Ba", "2a", 0, 0, 0], ["Sm", "4j", 0.5, 0, 0.2969], ["Co", "2c", 0.5, 0.5, 0], ["O", "2d", 0.5, 0, 0.5], ["O", "8l", 0, 0.2421, 0.3523]], "relaxed_in": "r²SCAN+U (U = 2.3 eV on Co)", "starting_structure": "a measured one from the Crystallography Open Database"}, "ground_state": {"method": "r²SCAN+U", "program": "our DFT code", "energy_above_hull_meV_per_atom": 0, "magnetic_order_without_4f_moments": "antiferromagnetic"}, "notes_on_the_results": {"notes": ["The static permittivity is too unsure to count as a result. A vibration at Γ is imaginary, at 52i cm⁻¹, so in r²SCAN+U the crystal would distort, unless zero-point motion or heat holds it. The ions' response holds only at a minimum. Moving the atoms along the vibration at 52i cm⁻¹ would lower the space group to Imm2. From the electrons and the real vibrations alone, the static permittivity would be 53.8 along a, 20.8 along b and 17.1 along c, with a mean of 30.6. That leaves out a polar vibration that came out imaginary or at zero, so a real crystal's value may be far higher for a field along that vibration's dipole.", "The lowest optical vibration's kinetic energy is 40% O, 28% Co, 17% Sm and 15% Ba, and the highest one's 83% O and 17% Co.", "By site, the lowest vibration's kinetic energy is 28% Co, 26% O1, 17% Sm, 15% Ba and 14% O2.", "The structure's symmetry forbids piezoelectricity.", "For comparison, the crystal was relaxed again and calculated wholly in PBEsol, with a U of 3.32 eV on Co. Its volume there is 2.2% smaller. Its gap on the k-mesh is then 1.83 eV. That gives a mean electronic permittivity of 5.01 and no firm static one, with the lowest vibration at 71i cm⁻¹. That relaxation, and any run in PBEsol with phonons or Berry phases, count in this record's times, but not in its values."]}, "run_times": {"this_property": ["Our DFT code, r²SCAN+U finite-difference Γ-point phonons with their ground state (18 atoms, 60 k-points, spin-polarised): 20 min on 16 vCPUs (Intel Xeon).", "Our DFT code, r²SCAN+U single point with Berry-phase polarisation, 17 runs (18 atoms, 100 k-points, spin-polarised): 14 to 48 s each on 16 vCPUs, summing to 9.3 min.", "Our DFT code, HSE06 single point (18 atoms, 3×3×3 k-mesh, spin-polarised): 2.4 min on 16 vCPUs (Intel Xeon).", "Our DFT code, HSE06 DFPT permittivity and Born charges with their ground state (18 atoms, 3×3×3 k-mesh, spin-polarised): 8.1 min on 32 vCPUs (Intel Xeon).", "Our DFT code, PBEsol+U single point, 4 runs (18 atoms, spin-polarised): from 17 s (36 k-points) to 21 s (30 k-points, light settings) on 4 vCPUs (Intel Xeon), summing to 74 s.", "Our DFT code, PBEsol+U single point (18 atoms, 180 k-points, spin-polarised): 16 s on 16 vCPUs (AMD EPYC).", "Our DFT code, PBEsol+U search for the lowest filling of the orbitals, 2 runs (18 atoms, 12 k-points, spin-polarised, light settings): 10 to 31 s each on 4 vCPUs (Intel Xeon).", "Our DFT code, PBEsol+U relaxation (18 atoms, 36 k-points, spin-polarised, 6 steps): 30 s on 16 vCPUs (AMD EPYC).", "Our DFT code, PBEsol+U single point with band energies, 3 runs (18 atoms, 180 k-points, spin-polarised): from 11 s (bands at 22 k-points) to 69 s (bands at 107 k-points) on 16 vCPUs, summing to 93 s.", "Our DFT code, PBEsol+U DFPT Γ-point phonons, permittivity and Born charges with their ground state (18 atoms, 60 k-points, 96-point k-mesh for the field's response in a reduced basis, spin-polarised): 35 min on 16 vCPUs (Intel Xeon).", "Together these used 23 vCPU-hours."]}}